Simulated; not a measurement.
{"material": "amorphous SiO₂/largely crystalline HfO₂ with an oxide layer of 50% Ga and 50% Mo", "family": "dipole layers between amorphous silica and largely crystalline hafnia", "design": {"dopant": "Ga", "codopant": "Mo", "share": 50}, "added_cations_1e14_per_cm2": {"Ga": 3.63, "Mo": 3.63}, "method": "Learned potentials made this structure. NEP89 quenched the two films, and PET-MAD relaxed them, and then, with every mass set to 25 u, melted the middle of the stack at 5000 K, held it at 3200 K for 4.5 ps, cooled it to 1400 K in 9 ps and then to 100 K, and relaxed it. r²SCAN at 500 eV (PAW, Γ point, dipole correction) then relaxed it for up to 12 steps, towards 0.12 eV/Å. Atoms tagged 0 stayed where the potentials put them, and those tagged 2 moved as one body. The undoped stacks' and crystalline oxides' values were calculated beforehand in the DFT code, with the same PAW files. A threshold shift is the vacuum step of a blank, which is the same stack with a layer of HfO₂, less this stack's.", "check_against_measurements": "This method missed its check: for six elements, differences between mean shifts were 0.32 V off, where 0.25 was allowed and predicting no change gives 0.44. That supports a large change's direction, and not its size. The other quantities are unchecked. No measured shift was compared for Ga. No measured shift was compared for Mo.", "limits": "There is no silicon channel, gate metal or fixed charge, and the layer was put at the interface by hand. The potentials have no explicit long-range electrostatics. PET-MAD's energies favour large dipoles more than r²SCAN's do, so it probably exaggerates differences between layers. The slab's free faces can set its gap. The melt's height is fixed by an assumed volume for each oxide, which the added thickness mostly repeats.", "note": "This is one small glass. Its step scatters from glass to glass by 0.6 to 1.2 V, depending on the layer, so only the mean of many is a prediction. A state's shares are as the DFT code divides it among the atoms, and another division would give other shares.", "zero_of_the_shifts": "The blank only adds HfO₂ to HfO₂, which should shift nothing, yet its vacuum step lies 0.26 ± 0.05 V from that of the stack with no layer, for an unknown cause. So the zero of these shifts is unsure by about that much, and those from the blank were mostly more negative than the measured ones.", "threshold_shift_of_all_cells_V": {"mean": -0.004, "standard_error": 0.075, "cells": 128, "mean_from_the_stack_with_no_layer": 0.261}, "r2SCAN": {"vacuum_step_hafnia_less_silica_eV": -3.396, "slab_gap_eV": 1.864, "highest_filled_state_shares": {"O": 0.96, "Si": 0.03, "Hf": 0.0, "Mo": 0.0, "Ga": 0.01}, "lowest_empty_state_shares": {"O": 0.39, "Si": 0.0, "Hf": 0.02, "Mo": 0.58, "Ga": 0.01}, "threshold_shift_V": 1.715, "largest_force_left_eV_per_angstrom": 0.076, "dopants": {"Ga": {"effective_coordination_number": 3.74, "oxygen_bond_angstrom": 1.833, "share_of_its_oxygens_on_Si": 0.5, "share_of_its_oxygens_on_Hf": 0.29}, "Mo": {"effective_coordination_number": 3.83, "oxygen_bond_angstrom": 1.774, "share_of_its_oxygens_on_Si": 0.2, "share_of_its_oxygens_on_Hf": 0.33}}, "Si_O_Si_bridges": 43, "oxygens_on_one_Si": 10, "O_O_bonds": 0}, "structure_from_the_learned_potentials": {"cell_angstrom": [10.5, 10.5, 30.0], "elements": "O O Si O O Si O Si Si O O O Si O O O O O O O O O O Si O O O O O Si Si O Si Si O O O O Si O O O O Si Si O Si Si Si O O Si Si O Si O O O Si O O O Si O Si O O Si O O O Si O O Hf O O O Hf O Hf O O O O O O Hf O O Hf O O O O O Hf O Hf O Hf O Hf O Hf Hf O Hf Hf Hf O Hf O O Hf O O Hf O Hf O Hf O O O O O O O O Hf Hf O Hf O O O O Hf O Hf O O O O O O O O Mo O Ga Mo O O O Ga O O O O O Ga O Mo O Mo Ga O O", "tags": "10111001000001111011110001100110010111100010001010000010110100100001101012122121121112211211112112221122221222212121212211221221111211122221121211111111111111111111111111", "positions_angstrom": [[6.421, 6.765, 10.812], [4.267, 9.809, 8.881], [3.747, 0.877, 11.84], [5.05, 1.912, 11.706], [0.377, 0.003, 15.686], [1.011, 0.326, 6.834], [6.202, 9.382, 6.961], [7.994, 10.186, 12.523], [4.406, 6.244, 7.303], [1.91, 1.123, 5.732], [3.037, 5.492, 7.693], [6.726, 3.792, 5.273], [10.164, 8.204, 6.721], [0.878, 6.715, 10.426], [9.325, 10.145, 13.478], [4.325, 9.856, 12.121], [8.122, 0.842, 11.399], [7.624, 4.59, 7.691], [2.412, 8.612, 10.052], [8.406, 9.728, 18.807], [2.684, 1.361, 12.925], [2.881, 0.745, 10.443], [8.337, 10.475, 7.951], [10.288, 6.881, 9.263], [7.386, 8.302, 9.0], [1.636, 4.155, 9.353], [7.801, 8.811, 11.676], [5.408, 3.419, 7.555], [9.9, 5.67, 8.257], [3.999, 8.529, 12.979], [5.961, 6.162, 12.223], [10.489, 1.35, 7.539], [3.357, 1.663, 6.259], [2.473, 4.436, 10.722], [8.288, 2.269, 6.62], [6.369, 3.68, 9.978], [3.137, 5.962, 10.872], [1.728, 3.954, 12.039], [7.666, 7.748, 10.473], [9.252, 4.658, 5.769], [2.946, 2.609, 7.54], [0.332, 9.541, 6.108], [2.565, 7.907, 12.497], [2.288, 4.052, 7.869], [7.985, 3.82, 6.301], [8.599, 2.178, 9.255], [9.058, 2.013, 10.818], [4.647, 9.438, 7.34], [2.775, 10.032, 9.4], [0.233, 6.815, 6.086], [1.908, 10.267, 8.058], [6.268, 4.406, 8.544], [8.918, 1.454, 7.858], [4.84, 5.424, 5.937], [5.188, 3.408, 11.078], [10.433, 8.205, 8.335], [4.011, 9.05, 14.548], [0.104, 1.782, 11.064], [7.622, 9.087, 7.615], [9.014, 6.915, 10.29], [4.16, 0.255, 6.487], [5.475, 5.844, 8.511], [9.816, 0.706, 14.656], [4.175, 7.852, 7.093], [10.364, 5.351, 6.725], [8.543, 8.26, 6.562], [1.026, 4.237, 6.868], [2.261, 7.319, 10.993], [5.056, 7.287, 12.951], [4.233, 2.712, 5.343], [6.714, 10.486, 13.45], [5.255, 3.833, 5.958], [0.061, 6.035, 19.318], [6.676, 0.768, 24.666], [7.004, 2.545, 20.545], [6.679, 4.268, 24.676], [1.425, 0.766, 24.667], [8.111, 4.502, 20.358], [2.72, 9.509, 24.298], [7.672, 7.399, 17.865], [6.868, 6.054, 20.665], [9.446, 2.516, 22.907], [5.607, 0.711, 21.022], [3.077, 5.986, 19.032], [5.713, 2.022, 15.682], [9.118, 7.768, 24.719], [6.724, 6.015, 22.715], [4.345, 4.232, 19.303], [5.622, 4.229, 21.049], [6.721, 9.518, 22.709], [1.691, 5.964, 20.584], [0.346, 0.733, 21.027], [3.277, 9.443, 19.193], [5.611, 5.987, 19.169], [6.725, 2.525, 22.713], [0.472, 9.65, 18.872], [9.726, 4.105, 19.183], [1.473, 6.012, 22.715], [2.723, 2.512, 24.301], [6.677, 7.769, 24.668], [7.022, 9.568, 20.662], [4.726, 4.136, 17.252], [7.972, 9.515, 24.293], [4.193, 9.511, 22.907], [0.059, 0.766, 23.193], [7.973, 2.514, 24.297], [2.888, 0.77, 20.845], [7.973, 6.015, 24.3], [2.722, 6.01, 24.302], [0.058, 7.765, 23.194], [3.866, 7.762, 24.725], [4.301, 0.8, 19.325], [3.871, 4.261, 24.727], [8.826, 6.954, 15.104], [5.307, 7.763, 23.197], [2.812, 7.686, 20.888], [4.195, 6.013, 22.914], [9.623, 0.841, 19.418], [1.425, 7.762, 24.67], [0.062, 4.266, 23.197], [6.232, 9.685, 16.145], [1.8, 9.504, 20.603], [9.117, 0.763, 24.718], [9.444, 9.516, 22.902], [5.564, 7.807, 21.066], [3.865, 0.757, 24.72], [1.475, 2.522, 22.714], [4.042, 0.31, 17.15], [0.445, 2.449, 19.026], [3.176, 2.492, 19.042], [4.271, 7.637, 19.415], [5.312, 4.265, 23.201], [4.706, 7.903, 17.306], [1.794, 2.518, 20.591], [0.333, 4.161, 21.005], [4.198, 2.515, 22.914], [1.471, 9.513, 22.711], [9.121, 4.263, 24.721], [5.307, 0.763, 23.195], [8.084, 7.718, 20.52], [9.693, 7.911, 19.228], [1.428, 4.265, 24.675], [8.526, 1.036, 15.613], [9.445, 6.015, 22.911], [3.81, 3.606, 10.308], [9.821, 4.764, 13.846], [9.338, 4.902, 17.295], [10.458, 2.003, 13.946], [7.373, 3.516, 14.406], [8.376, 6.257, 16.559], [7.406, 5.943, 13.013], [7.002, 9.137, 17.646], [3.99, 9.229, 16.369], [5.411, 4.633, 12.143], [8.166, 0.76, 20.866], [5.66, 2.449, 19.132], [0.544, 9.168, 16.808], [2.311, 8.721, 16.601], [2.868, 4.263, 20.818], [5.815, 9.513, 19.05], [8.441, 2.444, 19.019], [10.09, 7.718, 17.256], [1.128, 2.27, 12.533], [6.868, 5.355, 16.141], [5.642, 3.812, 15.754], [0.308, 7.964, 20.977], [8.338, 4.355, 13.197], [6.84, 0.627, 15.116], [4.562, 4.32, 14.592], [8.575, 3.402, 11.652]]}, "structure_after_r2SCAN": {"cell_angstrom": [10.5, 10.5, 30.0], "elements": "O O Si O O Si O Si Si O O O Si O O O O O O O O O O Si O O O O O Si Si O Si Si O O O O Si O O O O Si Si O Si Si Si O O Si Si O Si O O O Si O O O Si O Si O O Si O O O Si O O Hf O O O Hf O Hf O O O O O O Hf O O Hf O O O O O Hf O Hf O Hf O Hf O Hf Hf O Hf Hf Hf O Hf O O Hf O O Hf O Hf O Hf O O O O O O O O Hf Hf O Hf O O O O Hf O Hf O O O O O O O O Mo O Ga Mo O O O Ga O O O O O Ga O Mo O Mo Ga O O", "tags": "10111001000001111011110001100110010111100010001010000010110100100001101012122121121112211211112112221122221222212121212211221221111211122221121211111111111111111111111111", "positions_angstrom": [[6.441, 6.711, 10.814], [4.267, 9.809, 8.881], [3.772, 0.832, 11.838], [5.08, 1.856, 11.687], [0.46, -0.239, 15.606], [1.011, 0.326, 6.834], [6.202, 9.382, 6.961], [7.998, 10.138, 12.504], [4.406, 6.244, 7.303], [1.91, 1.123, 5.732], [3.037, 5.492, 7.693], [6.726, 3.792, 5.273], [10.164, 8.204, 6.721], [0.87, 6.71, 10.438], [9.336, 10.046, 13.449], [4.355, 9.811, 12.141], [8.126, 0.828, 11.42], [7.624, 4.59, 7.691], [2.443, 8.572, 10.039], [8.413, 9.519, 18.814], [2.729, 1.326, 12.941], [2.876, 0.695, 10.467], [8.337, 10.475, 7.951], [10.288, 6.881, 9.263], [7.386, 8.302, 9.0], [1.641, 4.142, 9.36], [7.779, 8.778, 11.663], [5.408, 3.419, 7.555], [9.9, 5.67, 8.257], [4.012, 8.474, 12.963], [5.972, 6.109, 12.214], [10.489, 1.35, 7.539], [3.357, 1.663, 6.259], [2.461, 4.399, 10.736], [8.288, 2.269, 6.62], [6.357, 3.67, 9.976], [3.126, 5.923, 10.894], [1.708, 3.912, 12.053], [7.664, 7.72, 10.454], [9.252, 4.658, 5.769], [2.946, 2.609, 7.54], [0.332, 9.541, 6.108], [2.569, 7.877, 12.498], [2.288, 4.052, 7.869], [7.985, 3.82, 6.301], [8.599, 2.178, 9.255], [9.061, 1.985, 10.808], [4.647, 9.438, 7.34], [2.774, 10.005, 9.393], [0.233, 6.815, 6.086], [1.908, 10.267, 8.058], [6.268, 4.406, 8.544], [8.918, 1.454, 7.858], [4.84, 5.424, 5.937], [5.19, 3.36, 11.072], [10.433, 8.205, 8.335], [4.018, 8.965, 14.556], [0.1, 1.754, 11.088], [7.622, 9.087, 7.615], [9.014, 6.896, 10.29], [4.16, 0.255, 6.487], [5.475, 5.844, 8.511], [9.885, 0.547, 14.641], [4.175, 7.852, 7.093], [10.364, 5.351, 6.725], [8.543, 8.26, 6.562], [1.026, 4.237, 6.868], [2.264, 7.291, 10.982], [5.065, 7.227, 12.954], [4.233, 2.712, 5.343], [6.741, 10.428, 13.471], [5.255, 3.833, 5.958], [0.078, 5.834, 19.317], [6.698, 0.566, 24.659], [7.021, 2.355, 20.53], [6.701, 4.065, 24.669], [1.447, 0.564, 24.66], [8.123, 4.32, 20.322], [2.742, 9.306, 24.291], [7.701, 7.173, 17.886], [6.886, 5.865, 20.653], [9.468, 2.313, 22.9], [5.624, 0.502, 21.022], [3.081, 5.789, 19.02], [5.816, 1.823, 15.781], [9.14, 7.565, 24.712], [6.746, 5.812, 22.708], [4.358, 4.039, 19.276], [5.642, 4.029, 21.043], [6.743, 9.315, 22.702], [1.705, 5.765, 20.57], [0.358, 0.536, 21.024], [3.285, 9.243, 19.201], [5.618, 5.797, 19.174], [6.747, 2.322, 22.706], [0.484, 9.438, 18.88], [9.738, 3.904, 19.147], [1.495, 5.81, 22.708], [2.745, 2.309, 24.293], [6.699, 7.566, 24.661], [7.04, 9.372, 20.656], [4.79, 3.966, 17.261], [7.994, 9.312, 24.286], [4.215, 9.308, 22.9], [0.081, 0.563, 23.186], [7.995, 2.311, 24.29], [2.9, 0.576, 20.835], [7.995, 5.812, 24.293], [2.744, 5.807, 24.295], [0.08, 7.562, 23.187], [3.888, 7.559, 24.718], [4.314, 0.601, 19.314], [3.893, 4.058, 24.72], [8.828, 6.82, 15.108], [5.329, 7.56, 23.19], [2.826, 7.482, 20.882], [4.217, 5.81, 22.907], [9.635, 0.639, 19.409], [1.447, 7.559, 24.663], [0.084, 4.063, 23.19], [6.279, 9.489, 16.152], [1.81, 9.305, 20.591], [9.14, 0.56, 24.711], [9.466, 9.314, 22.894], [5.576, 7.615, 21.06], [3.888, 0.554, 24.713], [1.497, 2.319, 22.706], [4.066, 0.127, 17.159], [0.457, 2.248, 19.014], [3.193, 2.3, 19.037], [4.279, 7.433, 19.394], [5.334, 4.062, 23.194], [4.758, 7.714, 17.304], [1.807, 2.323, 20.572], [0.34, 3.955, 20.998], [4.22, 2.312, 22.906], [1.493, 9.31, 22.704], [9.143, 4.06, 24.713], [5.329, 0.56, 23.188], [8.105, 7.517, 20.523], [9.714, 7.709, 19.217], [1.45, 4.062, 24.668], [8.626, 0.839, 15.663], [9.468, 5.812, 22.904], [3.795, 3.56, 10.349], [9.752, 4.607, 13.925], [9.37, 4.707, 17.283], [10.536, 1.857, 13.984], [7.303, 3.356, 14.365], [8.405, 6.068, 16.54], [7.399, 5.88, 13.051], [7.006, 8.901, 17.652], [4.024, 9.05, 16.371], [5.439, 4.572, 12.163], [8.186, 0.561, 20.862], [5.684, 2.236, 19.13], [0.572, 8.932, 16.729], [2.353, 8.516, 16.625], [2.879, 4.068, 20.812], [5.829, 9.324, 19.051], [8.453, 2.245, 19.024], [10.113, 7.511, 17.244], [1.159, 2.211, 12.541], [6.909, 5.163, 16.116], [5.674, 3.603, 15.738], [0.322, 7.76, 20.978], [8.283, 4.266, 13.204], [6.932, 0.444, 15.163], [4.538, 4.009, 14.593], [8.56, 3.378, 11.645]]}, "run_times": ["melt and quench of 2 cells with the learned potential PET-MAD, 64 runs (170 atoms): 2,516 to 6,238 s each on 4 vCPUs (AMD EPYC, Intel Xeon).", "r²SCAN relaxation, 128 runs (170 atoms): 104 to 777 s each on 16 vCPUs (AMD EPYC, Intel Xeon).", "HSE06 single point, 4 runs (170 atoms): 717 to 987 s each on 16 vCPUs (AMD EPYC, Intel Xeon)."]}